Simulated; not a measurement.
{"formula": "LiI", "space_group": "Fm-3m", "property": "the elastic constants, and the bulk, shear and Young's moduli, in a hybrid", "method": {"name": "small strains in a hybrid, starting from the crystal as relaxed in r²SCAN0", "program": "dft", "run_in": "r²SCAN0", "as_run": ["The DFT code strained the relaxed crystal in r²SCAN0. Its stresses are corrected for a coarse k-mesh by runs of r²SCAN."], "in_general": "The crystal is strained slightly along each independent direction, in the hybrid that relaxed it and its own magnetic order. Each cell's atoms are relaxed on a coarse k-mesh, and r²SCAN's change of stress on a fine one corrects for that, except in a magnetic or correlated insulator, or where a strain nearly closes r²SCAN's gap. The moduli are Hill's means at 0 K. The DFT code relaxes the crystal and each strained cell's atoms, and gives the stresses. Our own scripts combine them and fit the constants."}, "notes": ["The DFT code strained the relaxed crystal in r²SCAN0. Its stresses are corrected for a coarse k-mesh by runs of r²SCAN."], "values": {"bulk_modulus_in_GPa": 21, "shear_modulus_in_GPa": 14, "Young's_modulus_in_GPa": 34}, "structure": {"cell": {"a": 6.006}, "sites": [["Li", "4a", 0, 0, 0], ["I", "4b", 0.5, 0.5, 0.5]], "relaxed_in": "r²SCAN0", "starting_structure": "a measured one from the Crystallography Open Database"}, "notes_on_the_results": {"notes": ["Elastic constants in GPa (atoms relaxed under strains of about 1%): C₁₁ = 35.8, C₁₂ = 13.4, C₄₄ = 15.8.", "A polycrystal, by Hill's mean: bulk modulus 20.8 GPa, shear modulus 13.8 GPa, Young's modulus 33.9 GPa, Poisson's ratio 0.23.", "Held at the hybrid's lattice and not its own, and with its atoms relaxed, r²SCAN gives a bulk modulus of 21.5 GPa and a shear modulus of 14.0 GPa."]}, "run_times": {"this_calculation": ["r²SCAN relaxation in a fixed cell for the elastic constants, 3 runs (2 atoms, 7×7×7 k-mesh, 1 step): 1 to 2 s each on 4 vCPUs (AMD EPYC), summing to 5 s.", "r²SCAN0 relaxation in a fixed cell for the elastic constants, 2 runs (2 atoms, 4×4×4 k-mesh, 1 step): 4 to 5 s each on 16 vCPUs (AMD EPYC).", "r²SCAN single point for the elastic constants, 4 runs (2 atoms): from 1 s (4×4×4 k-mesh) to 1 s (7×7×7 k-mesh) on 4 vCPUs (AMD EPYC), summing to 4 s.", "Together these used 3.0 vCPU-minutes."]}}